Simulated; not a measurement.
{"formula": "NdPdAs", "space_group": "P6_3/mmc", "property": "Seebeck coefficient against doping and temperature", "of": {"carriers": "holes"}, "method": {"name": "Boltzmann equation at a constant relaxation time, on HSE06's bands without spin–orbit coupling, as our own script fitted them to its levels and r²SCAN's", "program": "Our DFT code and BoltzTraP2 26.3.1", "known_error": "In our tests on five undoped semimetals at 300 K, it had the wrong sign in two, and missed the measured coefficients by 8 to 79 μV/K, while it gave another, Fe₂VAl, a false gap of about 1 eV. In later tests with our DFT code on ScAs and WSi₂, whose bands overlap by over 1 eV, it had the right signs, and missed their small coefficients by up to 7 μV/K. Our only test on a doped crystal whose bands overlap by over 0.1 eV in r²SCAN was Cu₃SbSe₄, which is really a semiconductor, and there it missed measured coefficients by up to 370 μV/K. Those tests were with spin–orbit coupling."}, "notes": ["Each mass is that of one parabolic band with as many holes and the same conductivity or Seebeck coefficient. Those are of the holes alone, and count the undoped crystal's own among them.", "The values without an axis are for grains of all orientations side by side.", "While one sign of carrier conducts, the coefficient depends on how the relaxation time changes with energy, and not on its length. The second set of values has scattering in proportion to the density of states, which in doped crystals missed measurements by more, nearly always falling short, and sometimes had the wrong sign. Among undoped semimetals it had the measured sign in CoSi, NbP, NbAs, TaAs and ScAs, but on r²SCAN's bands not in Fe₂VAl.", "Doping only moves the Fermi level in the static crystal's bands, which is crude at 10²¹ per cm³. Phonon drag and polarons are left out, and whether the crystal can be so doped or so heated isn't calculated.", "The remaining notes are on the crystal's structure and ground state.", "Nd is calculated as trivalent, with its 4f electrons held in the core, so their moment and levels are left out. Its PAW file is pslibrary's, regenerated with an added f projector that was set by agreement with VASP."], "caution": "Some of these results are doubtful; see the notes after them.", "values": {"net_doping_per_cm3": [1e+18, 1e+19, 1e+20, 1e+21], "seebeck_coefficient_microvolt_per_K": {"300 K": [-12, -12, -10, 11], "600 K": [-14, -13, -9, 21], "900 K": [-12, -12, -8, 27]}, "seebeck_coefficient_with_scattering_by_density_of_states_microvolt_per_K": {"300 K": [112, 113, 116, -1], "600 K": [110, 110, 103, 4], "900 K": [87, 86, 80, 12]}, "seebeck_coefficient_by_axis_microvolt_per_K": {"a": {"300 K": [-4, -4, -3, 11], "600 K": [1, 2, 4, 22], "900 K": [7, 8, 10, 29]}, "c": {"300 K": [-59, -58, -53, 10], "600 K": [-96, -96, -89, 17], "900 K": [-115, -115, -108, 4]}}, "conductivity_over_relaxation_time_1e18_per_ohm_m_s": {"300 K": [71, 71, 70, 99], "600 K": [76, 76, 76, 99], "900 K": [84, 84, 84, 100]}, "conductivity_over_relaxation_time_by_axis_1e18_per_ohm_m_s": {"a": {"300 K": [91, 91, 91, 140], "600 K": [96, 96, 97, 130], "900 K": [110, 110, 110, 140]}, "c": {"300 K": [30, 30, 28, 27], "600 K": [35, 35, 33, 28], "900 K": [40, 40, 38, 30]}}, "undoped_seebeck_coefficient_microvolt_per_K": {"300 K": -12, "600 K": -14, "900 K": -12}, "undoped_seebeck_coefficient_with_scattering_by_density_of_states_microvolt_per_K": {"300 K": 112, "600 K": 110, "900 K": 87}, "undoped_seebeck_coefficient_by_axis_microvolt_per_K": {"a": {"300 K": -4, "600 K": 1, "900 K": 7}, "c": {"300 K": -59, "600 K": -97, "900 K": -115}}, "undoped_conductivity_over_relaxation_time_1e18_per_ohm_m_s": {"300 K": 71, "600 K": 76, "900 K": 84}, "undoped_conductivity_over_relaxation_time_by_axis_1e18_per_ohm_m_s": {"a": {"300 K": 91, "600 K": 96, "900 K": 110}, "c": {"300 K": 30, "600 K": 35, "900 K": 40}}, "undoped_carriers_of_each_sign_per_cm3": {"300 K": 4.7e+20, "600 K": 5.3e+20, "900 K": 6.1e+20}, "fermi_level_below_the_valence_band_top_eV": {"300 K": [0.99, 0.99, 1.0, 1.27], "600 K": [1.02, 1.02, 1.03, 1.27], "900 K": [1.06, 1.06, 1.07, 1.28]}, "conductivity_mass_in_electron_masses": {"300 K": [0.25, 0.25, 0.25, 0.28], "600 K": [0.25, 0.25, 0.25, 0.29], "900 K": [0.26, 0.26, 0.26, 0.3]}, "seebeck_mass_in_electron_masses": {"300 K": [0.48, 0.48, 0.48, 0.36], "600 K": [0.45, 0.45, 0.45, 0.37], "900 K": [0.42, 0.42, 0.42, 0.38]}, "highest_power_factor_over_relaxation_time_1e10_W_per_m_K2_s": {"300 K": 1.5, "600 K": 4.4, "900 K": 7.2}, "doping_at_that_power_factor_per_cm3": {"300 K": 7e+20, "600 K": 1e+21, "900 K": 1e+21}, "seebeck_coefficient_at_that_power_factor_microvolt_per_K": {"300 K": 14, "600 K": 21, "900 K": 27}, "overlap_of_these_bands_eV": 1.05}, "structure": {"cell": {"a": 4.352, "c": 7.854}, "sites": [["Nd", "2a", 0, 0, 0], ["Pd", "2c", "1/3", "2/3", 0.25], ["As", "2d", "1/3", "2/3", 0.75]], "relaxed_in": "r²SCAN", "starting_structure": "a calculated one from the Materials Project"}, "ground_state": {"method": "r²SCAN", "program": "our DFT code", "energy_above_hull_meV_per_atom": 0, "magnetic_order_without_4f_moments": "none"}, "notes_on_the_results": {"notes": ["The bands are r²SCAN's, corrected by a fit to HSE06's own levels at 78 k-points. Near the edges the fit misses a point that is left out of it by about 5 meV, on average.", "The bands have an overlap of 1.05 eV, against an overlap of 1.17 eV in r²SCAN. A narrow gap or an overlap can change much with the method, and these results with it. The 4f electrons of Nd are held in the core. That leaves out their moments, which would scatter the carriers, and their levels, which may lie in the gap and trap them.", "Within 0.3 eV of their top, the valence bands have maxima at Γ (one valley).", "These bands leave out spin–orbit coupling, which our DFT code can't give with the PAW files that we made to hold 4f in the core. It would change the coefficient wherever it splits or moves a band's edge. In VASP's r²SCAN, the bands have an overlap of 1.14 eV with it, and an overlap of 1.15 eV without.", "BoltzTraP2 interpolated the bands from 713 k-points that symmetry leaves distinct, and misses further points in and around the overlap by about 3 meV.", "If the real crystal has a gap, even HSE06 may leave it too narrow or closed, since the structure was relaxed without one, which can move the bonds that set it.", "The undoped crystal's own electrons and holes change the coefficient by 10 μV/K or more up to 10²⁰ per cm³ at 300 K, up to 10²⁰ at 600 K and up to 10²⁰ at 900 K, and the second set's often at heavier doping and lower temperature too. Those values, of which some even have their sign reversed, hang on the overlap, and on giving electrons and holes the same relaxation time.", "The undoped values hang on the overlap, and the coefficient above all on the assumption that electrons and holes have the same relaxation time. At 300, 600 and 900 K the two sets disagree even in its sign, so the bands alone don't settle it.", "The highest power factor is sought among the dopings of 10¹⁷ to 10²¹ per cm³ that give the coefficient the carriers' own sign, and leave the Fermi level within 0.5 eV of the overlap. At 600 and 900 K it is still rising at one of those limits. At 300, 600 and 900 K its coefficient is under 100 μV/K in size, so the carriers' own conduction of heat would leave a poor thermoelectric.", "The remaining notes are on the crystal's structure and ground state.", "The crystal's relaxation began in space group P6_3mc with 6 atoms in the primitive cell, and ended within 0.03 Å of the higher symmetry of space group P6_3/mmc."]}, "run_times": {"this_property": ["Our DFT code, r²SCAN single point with band energies, 8 runs (6 atoms, 600 k-points): from 13 s (bands at 4 k-points) to 32 s (bands at 247 k-points) on 4 vCPUs (Intel Xeon), summing to 2.6 min.", "Gaussian-process model of a hybrid's correction to the bands, 4 runs: 2 s each on 4 vCPUs, summing to 8 s.", "Our DFT code, HSE06 single point with band energies, 3 runs (6 atoms, 75 k-points, light settings): from 2.1 min (bands at 20 k-points) to 2.8 min (bands at 28 k-points) on 16 vCPUs (AMD EPYC), summing to 7.2 min.", "BoltzTraP2, band interpolation and Boltzmann transport (6 atoms, 11 bands, 713 irreducible k-points): 35 s on 4 vCPUs (Intel Xeon).", "BoltzTraP2, band interpolation and search for valleys (6 atoms, 11 bands, 713 irreducible k-points): 29 s on 4 vCPUs (Intel Xeon).", "Together these used 2.2 vCPU-hours."]}}